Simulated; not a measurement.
{"formula": "LiGdCu2F8", "space_group": "I422", "property": "Bader charges", "method": {"name": "r²SCAN+U (U = 3 eV on Cu), with Bader's analysis of the density", "program": "our DFT code", "known_error": "In our tests on over 100 crystals, our DFT code's and VASP's mean charges of an element differed by 0.01 e in the median, and by about 0.3 e at most, in perchlorates, where our DFT code's match a calculation with all the electrons."}, "notes": ["A Bader charge is not an oxidation state: in a salt it's usually smaller, and in an alloy it also counts how the atoms share the space.", "Our own script averages the atoms' charges, and gives any maximum of the density on a bond between two like atoms of a non-metal or metalloid to those atoms.", "The remaining notes are on the crystal's structure and ground state.", "In our tests on five chlorides and bromides, the gap in r²SCAN with a U was up to 1.5 eV too narrow. We have tested no fluoride, whose gap may be several eV too narrow.", "r²SCAN+U can choose the wrong magnetic order, or give one to a crystal that really has none."], "caution": "The crystal's structure or ground state is in some doubt; see the notes after the results.", "values": {"mean_charges_e": {"Li": 0.94, "Gd": 2.36, "Cu": 1.42, "F": -0.77}, "mean_basin_volumes_Å3": {"Li": 3.7, "Gd": 13.5, "Cu": 9.8, "F": 13.3}}, "structure": {"cell": {"a": 5.277, "c": 10.278}, "sites": [["Li", "2a", 0, 0, 0], ["Gd", "2b", 0, 0, 0.5], ["Cu", "4d", 0, 0.5, 0.25], ["F", "16k", 0.1836, 0.3173, 0.6217]], "relaxed_in": "r²SCAN+U (U = 3 eV on Cu)", "starting_structure": "a calculated one, made by putting other elements into a structure from the Materials Project or the Crystallography Open Database and relaxing it with the learned potential PET-OMat"}, "ground_state": {"method": "r²SCAN+U", "program": "our DFT code", "energy_above_hull_meV_per_atom": 35, "magnetic_order": "ferrimagnetic", "kind_of_order_is_decided_in_this_method": false}, "notes_on_the_results": {"notes": ["The remaining notes are on the crystal's structure and ground state.", "The magnetic order is undecided, since the lowest states are too close to rank with confidence.", "The gap depends on the order: in r²SCAN+U and on the same k-points, another state, with opposed spins and no net moment, has a gap that is 0.17 eV wider."]}, "run_times": {"this_property": ["Our DFT code, r²SCAN+U single point with Bader charges (12 atoms, 256 k-points, spin-polarised): 67 s on 4 vCPUs (Intel Xeon)."]}}